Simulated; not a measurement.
{"formula": "La3MgO", "space_group": "Pmmm", "property": "orbital make-up of the electronic states", "method": {"name": "r²SCAN+rVV10, with Löwdin's projections of the states", "program": "our DFT code", "known_error": "In our tests on 61 crystals, our DFT code and VASP agreed within 0.05 eV on a centre and 1 point on a share nine times in ten, but another choice of orbitals often changes a share by 10 to 60% of itself, and typically moves a centre by 0.1 eV, or by 0.3 for an early metal's d and 0.7 for a metal's p."}, "notes": ["Our DFT code projects the states on free atoms' orbitals, made orthogonal by Löwdin's method, and our own script averages over energy, so counts and shares are approximate.", "A shell's centre is the mean energy of the middle 80% of its filled states, over all its element's atoms, and its marks are the means around their 10% and 90% points. Its count includes its share of the bonds, so a formally empty shell has one too.", "What a shell has below the lowest energy that is counted, as in the 2s bands of N, O and F, is left out, so its count can be short.", "Energies are from the Fermi level, and states are counted down to −12 eV. A shell may have gaps between its marks, so its centre is a mean and needn't be a level. Weight in a distant band can pull a mark far out, and the centre too.", "Densities of states are of both spins, and are converged to about 5%, except beside narrow peaks and in dips. Those at the Fermi level are averaged over about 0.1 eV, so beside a steep edge they take in its tail.", "The rest of the states lies in shells that aren't named, such as most elements' outer s, or in no orbital, as between the atoms. Most metals' empty p shells aren't projected on, so their neighbours' counts and shares take in part of that weight.", "The d shell of La is wide enough to take in part of the neighbours' states, so its weight in the filled states and at the Fermi level can be too high.", "The f shell of La is empty in the free atom, so its count is mixed in from other states, and its weight in the filled states and at the Fermi level depends much on the projection."], "values": {"filled_shells": {"La 5d": {"electrons_per_atom": 2.2, "centre_eV": -1.23, "lower_mark_eV": -4.7, "upper_mark_eV": -0.2}, "La 4f": {"electrons_per_atom": 0.1, "centre_eV": -1.73, "lower_mark_eV": -5.4, "upper_mark_eV": -0.1}, "O 2p": {"electrons_per_atom": 4.7, "centre_eV": -5.24, "lower_mark_eV": -5.7, "upper_mark_eV": -4.4}}, "states_at_the_fermi_level_per_eV_per_atom": 0.88, "mean_states_per_eV_per_atom_in_ranges_from_the_fermi_level": {"−1.5 to 0 eV": 0.87, "−0.3 to 0 eV": 0.88, "0 to 0.3 eV": 0.98, "0 to 1.5 eV": 1.05}, "shares_at_the_fermi_level_percent": {"La 5d": 75, "La 4f": 9, "O 2p": 2, "the rest": 14}, "states_at_the_fermi_level_per_eV_per_atom_of_its_element": {"La 5d": 1.1, "La 4f": 0.13, "O 2p": 0.075}}, "structure": {"cell": {"a": 3.737, "b": 5.016, "c": 7.22}, "sites": [["La", "1a", 0, 0, 0], ["La", "2t", 0.5, 0.5, 0.2458], ["Mg", "1c", 0, 0, 0.5], ["O", "1e", 0, 0.5, 0]], "relaxed_in": "r²SCAN+rVV10", "starting_structure": "a calculated one from the Alexandria database"}, "ground_state": {"method": "r²SCAN+rVV10", "program": "our DFT code", "energy_above_hull_meV_per_atom": 96, "magnetic_order": "none"}, "notes_on_the_results": {"notes": ["Within 1.5 eV of the Fermi level the density of states, per eV and atom and averaged over about 0.1 eV, is highest (1.75) at +1.40 eV. Within 1.5 eV of the Fermi level it is lowest (0.31) at the lower end of that range.", "The remaining notes are on the crystal's structure and ground state.", "The crystal lies 96 meV per atom above another structure of this formula, one from Alexandria in space group Pm-3m."]}, "run_times": {"this_property": ["Our DFT code, r²SCAN+rVV10 single point with density of states (5 atoms, 350 k-points, 2,106-point k-mesh for the density of states): 10 s on 16 vCPUs (AMD EPYC)."]}}